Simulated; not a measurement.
{"formula": "Ba11Ta6S26", "space_group": "P1", "property": "Bader charges", "method": {"name": "r²SCAN+rVV10, with Bader's analysis of the density", "program": "our DFT code", "known_error": "In our tests on over 100 crystals, our DFT code's and VASP's mean charges of an element differed by 0.01 e in the median, and by about 0.3 e at most, in perchlorates, where our DFT code's match a calculation with all the electrons."}, "notes": ["Sites are numbered by element in the order of the structure's list, and are given only where an element's atoms differ by 0.05 e or more.", "A Bader charge is not an oxidation state: in a salt it's usually smaller, and in an alloy it also counts how the atoms share the space.", "Our own script averages the atoms' charges, and gives any maximum of the density on a bond between two like atoms of a non-metal or metalloid to those atoms.", "The values leave out spin–orbit coupling."], "caution": "The crystal's structure or ground state is in some doubt; see the notes after the results.", "values": {"mean_charges_e": {"Ba": 1.53, "Ta": 2.17, "S": -1.15}, "charges_of_unlike_sites_e": {"Ba1": 1.54, "Ba2": 1.52, "Ba3": 1.56, "Ba4": 1.56, "Ba5": 1.51, "Ba6": 1.53, "Ba7": 1.51, "Ba8": 1.55, "Ba9": 1.56, "Ba10": 1.51, "Ba11": 1.47, "Ta1": 2.16, "Ta2": 2.22, "Ta3": 2.14, "Ta4": 2.15, "Ta5": 2.22, "Ta6": 2.15, "S1": -1.14, "S2": -1.13, "S3": -1.05, "S4": -1.16, "S5": -1.18, "S6": -1.11, "S7": -1.11, "S8": -1.37, "S9": -1.13, "S10": -1.21, "S11": -1.14, "S12": -1.14, "S13": -1.14, "S14": -1.07, "S15": -1.12, "S16": -1.0, "S17": -1.16, "S18": -1.17, "S19": -1.11, "S20": -1.03, "S21": -1.13, "S22": -1.19, "S23": -1.19, "S24": -1.39, "S25": -1.18, "S26": -1.11}, "mean_basin_volumes_Å3": {"Ba": 26.8, "Ta": 11.8, "S": 29.0}}, "structure": {"cell": {"a": 6.818, "b": 11.957, "c": 14.45, "alpha": 82.44, "beta": 75.27, "gamma": 89.51}, "sites": [["Ba", "1a", 0, 0, 0], ["Ba", "1a", 0.0263, 0.3629, 0.7895], ["Ba", "1a", 0.111, 0.727, 0.6099], ["Ba", "1a", 0.2098, 0.431, 0.3925], ["Ba", "1a", 0.3088, 0.7902, 0.2045], ["Ba", "1a", 0.4096, 0.4593, 0.0031], ["Ba", "1a", 0.517, 0.8558, 0.7872], ["Ba", "1a", 0.6229, 0.2204, 0.6118], ["Ba", "1a", 0.7152, 0.9278, 0.3987], ["Ba", "1a", 0.8118, 0.2995, 0.2076], ["Ba", "1a", 0.925, 0.6568, 0.9927], ["Ta", "1a", 0.0559, 0.0342, 0.7307], ["Ta", "1a", 0.1648, 0.0877, 0.4936], ["Ta", "1a", 0.2886, 0.1099, 0.2537], ["Ta", "1a", 0.5615, 0.5311, 0.7287], ["Ta", "1a", 0.6457, 0.5835, 0.4961], ["Ta", "1a", 0.7832, 0.6189, 0.2632], ["S", "1a", -0.0072, 0.8558, 0.8169], ["S", "1a", 0.0134, 0.056, 0.2015], ["S", "1a", 0.0757, 0.5513, 0.178], ["S", "1a", 0.1413, 0.2244, 0.602], ["S", "1a", 0.2186, 0.9393, 0.3829], ["S", "1a", 0.2591, 0.6093, 0.8022], ["S", "1a", 0.2989, 0.0964, 0.8019], ["S", "1a", 0.3142, 0.7951, 0.9966], ["S", "1a", 0.3033, 0.3029, 0.2013], ["S", "1a", 0.3591, 0.9704, 0.5957], ["S", "1a", 0.3614, 0.4805, 0.6018], ["S", "1a", 0.4676, 0.1686, 0.3806], ["S", "1a", 0.4563, 0.6836, 0.3976], ["S", "1a", 0.5068, 0.3509, 0.8088], ["S", "1a", 0.5601, 0.5512, 0.1848], ["S", "1a", 0.5497, 0.0507, 0.1448], ["S", "1a", 0.6262, 0.7233, 0.6022], ["S", "1a", 0.7101, 0.4376, 0.3888], ["S", "1a", 0.7551, 0.6042, 0.816], ["S", "1a", 0.7836, 0.119, 0.8186], ["S", "1a", 0.8062, 0.8035, 0.1854], ["S", "1a", 0.8562, 0.4754, 0.5982], ["S", "1a", 0.8727, 0.9802, 0.6061], ["S", "1a", 0.9357, 0.3933, 0.9979], ["S", "1a", 0.9588, 0.6763, 0.389], ["S", "1a", 0.9509, 0.1826, 0.4073]], "relaxed_in": "r²SCAN+rVV10", "starting_structure": "a calculated one from the Materials Project"}, "ground_state": {"method": "r²SCAN+rVV10", "program": "our DFT code", "energy_above_hull_meV_per_atom": 22, "magnetic_order": "none"}, "notes_on_the_results": {"notes": ["The remaining notes are on the crystal's structure and ground state.", "The crystal's relaxation moved far from the starting structure.", "At its size, the gap in r²SCAN+rVV10 is typically 20 to 40% too narrow, by our tests, and can be under half the real one."]}, "run_times": {"this_property": ["Our DFT code, r²SCAN+rVV10 single point with Bader charges (43 atoms, 48 k-points): 2.0 min on 16 vCPUs (AMD EPYC)."]}}